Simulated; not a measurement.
{"material": "amorphous Si₃N₄ on GaN", "family": "amorphous insulators on GaN and silicon carbide", "design": {"channel": "GaN", "host": "Si", "guest": null, "share": 0.4, "nitrogen": 1}, "what": "one periodic stack of amorphous Si₃N₄ and GaN(0001), with two interfaces", "formula": "Ga120H18N206Si60", "method": "Quenched from the melt with the learned potential PET-MAD, and partly relaxed in r²SCAN with the channel's inner planes held. The barriers use this stack's line-up, HSE06 edges for the channel, and dielectric-dependent PBE0 edges for the vibrating glass. The channel is two mirrored halves, whose backs are capped with hydrogen and face each other across a gap.", "check_against_measurements": {"summary": "Barriers for holes were compared with 18 photoemission values from three groups, mostly of simple oxides on GaN. A change of insulator within one group's values was 0.63 eV off, against 1.03 eV for predicting no change, but among the metal oxides alone it was hardly better than predicting no change. Barriers for electrons failed the same check (1.6 eV off, no better than no change), and oxynitrides, the interface's own dipole and the other properties are unchecked.", "properties": {"barrier for holes": {"bar": "missed, with an error in a change of 0.63 eV, where 0.5 was allowed and predicting no change gives 1.03", "least_change_taken_as_resolved": "0.65 eV"}}, "failed": {"barrier for electrons": "an error in a change of 1.63 eV, against a bar of 0.50 and 1.60 for predicting no change"}}, "known_limit": "Against 12 measured cases on GaN and SiC, ten of this method's conduction edges were within about 0.8 eV, as often high as low. MgO's was about 3 eV too low, and that of an oxide of Al and Ti 1.5 eV too high. So a change in the barrier for electrons between insulators was no better than predicting none.", "caveats": ["By our own rule, a cell is partly crystallised if its cations' strongest Bragg peak is over half a perfect crystal's. Glassy ones have 0.15 to 0.4 of it, and some lie between.", "The hybrid's gaps of these glasses can miss those of real films by about 2 eV either way. Silica's is 9.9 eV against a measured 8.9 (Afanas'ev and Stesmans, 2000), and MgO's barriers on GaN are 2.3 eV for holes and 0.1 for electrons, against a measured 1.2 and 2.8 (Supardan and colleagues, 2019)."], "against_photoemission": "In this design's mean, the barrier for holes is 0.41 eV above one group's measured value.", "quench_ps": 13.8, "partly_crystallised": false, "strongest_bragg_peak_of_the_cations": 0.202, "barriers_ev": {"electrons": 1.733, "holes": -0.232}, "r2scan_gap_at_one_k_point_ev": 0.242, "largest_force_left_ev_angstrom": 0.313, "structure_from_learned_potential": {"lattice_angstrom": [[9.567, 5.524, 0.0], [-9.567, 5.524, 0.0], [0.0, 0.0, 47.318]], "sites_fractional": [["Ga", 0.9872, 0.4873, 0.5947], ["Ga", 0.1541, 0.8284, 0.5914], ["Ga", 0.9947, 0.9958, 0.5919], ["Ga", 0.1505, 0.3141, 0.5948], ["Ga", 0.3139, 0.6534, 0.5964], ["Ga", 0.3256, 0.156, 0.5905], ["Ga", 0.4884, 0.491, 0.5939], ["Ga", 0.6652, 0.8212, 0.5968], ["Ga", 0.4885, 0.9876, 0.5929], ["Ga", 0.6588, 0.3279, 0.5928], ["Ga", 0.8277, 0.6562, 0.5949], ["Ga", 0.8126, 0.1486, 0.5942], ["N", 0.1541, 0.6584, 0.5802], ["N", 0.3257, 0.9887, 0.5775], ["N", 0.162, 0.1594, 0.578], ["N", 0.3204, 0.4897, 0.5809], ["N", 0.4925, 0.8174, 0.5824], ["N", 0.4927, 0.329, 0.5789], ["N", 0.6594, 0.6545, 0.5815], ["N", 0.8214, 0.9882, 0.5788], ["N", 0.6538, 0.1591, 0.5795], ["N", 0.8265, 0.4929, 0.5792], ["N", 0.9851, 0.824, 0.5789], ["N", 0.9855, 0.3187, 0.5812], ["Ga", 0.1656, 0.6654, 0.5387], ["Ga", 0.3329, 0.9987, 0.5373], ["Ga", 0.1662, 0.1665, 0.5376], ["Ga", 0.3315, 0.4987, 0.5392], ["Ga", 0.4996, 0.8303, 0.5397], ["Ga", 0.4997, 0.3335, 0.538], ["Ga", 0.6663, 0.6657, 0.5392], ["Ga", 0.8313, 0.9983, 0.5383], ["Ga", 0.6654, 0.166, 0.5383], ["Ga", 0.833, 0.4997, 0.5383], ["Ga", 0.9977, 0.8321, 0.5379], ["Ga", 0.9982, 0.3313, 0.5392], ["N", 0.0, 0.5, 0.5245], ["N", 0.1667, 0.8333, 0.5245], ["N", 0.0, 0.0, 0.5245], ["N", 0.1667, 0.3333, 0.5245], ["N", 0.3333, 0.6667, 0.5245], ["N", 0.3333, 0.1667, 0.5245], ["N", 0.5, 0.5, 0.5245], ["N", 0.6667, 0.8333, 0.5245], ["N", 0.5, 0.0, 0.5245], ["N", 0.6667, 0.3333, 0.5245], ["N", 0.8333, 0.6667, 0.5245], ["N", 0.8333, 0.1667, 0.5245], ["Ga", 0.0, 0.5, 0.4832], ["Ga", 0.1667, 0.8333, 0.4832], ["Ga", 0.0, 0.0, 0.4832], ["Ga", 0.1667, 0.3333, 0.4832], ["Ga", 0.3333, 0.6667, 0.4832], ["Ga", 0.3333, 0.1667, 0.4832], ["Ga", 0.5, 0.5, 0.4832], ["Ga", 0.6667, 0.8333, 0.4832], ["Ga", 0.5, 0.0, 0.4832], ["Ga", 0.6667, 0.3333, 0.4832], ["Ga", 0.8333, 0.6667, 0.4832], ["Ga", 0.8333, 0.1667, 0.4832], ["N", 0.1667, 0.6667, 0.4697], ["N", 0.3333, 1.0, 0.4697], ["N", 0.1667, 0.1667, 0.4697], ["N", 0.3333, 0.5, 0.4697], ["N", 0.5, 0.8333, 0.4697], ["N", 0.5, 0.3333, 0.4697], ["N", 0.6667, 0.6667, 0.4697], ["N", 0.8333, 1.0, 0.4697], ["N", 0.6667, 0.1667, 0.4697], ["N", 0.8333, 0.5, 0.4697], ["N", 0.0, 0.8333, 0.4697], ["N", 1.0, 0.3333, 0.4697], ["Ga", 0.1667, 0.6667, 0.4283], ["Ga", 0.3333, 1.0, 0.4283], ["Ga", 0.1667, 0.1667, 0.4283], ["Ga", 0.3333, 0.5, 0.4283], ["Ga", 0.5, 0.8333, 0.4283], ["Ga", 0.5, 0.3333, 0.4283], ["Ga", 0.6667, 0.6667, 0.4283], ["Ga", 0.8333, 1.0, 0.4283], ["Ga", 0.6667, 0.1667, 0.4283], ["Ga", 0.8333, 0.5, 0.4283], ["Ga", 0.0, 0.8333, 0.4283], ["Ga", 1.0, 0.3333, 0.4283], ["N", 0.0, 0.5, 0.4148], ["N", 0.1667, 0.8333, 0.4148], ["N", 0.0, 0.0, 0.4148], ["N", 0.1667, 0.3333, 0.4148], ["N", 0.3333, 0.6667, 0.4148], ["N", 0.3333, 0.1667, 0.4148], ["N", 0.5, 0.5, 0.4148], ["N", 0.6667, 0.8333, 0.4148], ["N", 0.5, 0.0, 0.4148], ["N", 0.6667, 0.3333, 0.4148], ["N", 0.8333, 0.6667, 0.4148], ["N", 0.8333, 0.1667, 0.4148], ["Ga", 0.0, 0.5, 0.3734], ["Ga", 0.1667, 0.8333, 0.3734], ["Ga", 0.0, 0.0, 0.3734], ["Ga", 0.1667, 0.3333, 0.3734], ["Ga", 0.3333, 0.6667, 0.3734], ["Ga", 0.3333, 0.1667, 0.3734], ["Ga", 0.5, 0.5, 0.3734], ["Ga", 0.6667, 0.8333, 0.3734], ["Ga", 0.5, 0.0, 0.3734], ["Ga", 0.6667, 0.3333, 0.3734], ["Ga", 0.8333, 0.6667, 0.3734], ["Ga", 0.8333, 0.1667, 0.3734], ["N", 0.1667, 0.6667, 0.3599], ["N", 0.3333, 1.0, 0.3599], ["N", 0.1667, 0.1667, 0.3599], ["N", 0.3333, 0.5, 0.3599], ["N", 0.5, 0.8333, 0.3599], ["N", 0.5, 0.3333, 0.3599], ["N", 0.6667, 0.6667, 0.3599], ["N", 0.8333, 1.0, 0.3599], ["N", 0.6667, 0.1667, 0.3599], ["N", 0.8333, 0.5, 0.3599], ["N", 0.0, 0.8333, 0.3599], ["N", 1.0, 0.3333, 0.3599], ["H", 0.3333, 1.0, 0.3383], ["H", 0.1667, 0.1667, 0.3383], ["H", 0.3333, 0.5, 0.3383], ["H", 0.5, 0.8333, 0.3383], ["H", 0.6667, 0.6667, 0.3383], ["H", 0.6667, 0.1667, 0.3383], ["H", 0.8333, 0.5, 0.3383], ["H", 0.0, 0.8333, 0.3383], ["H", 1.0, 0.3333, 0.3383], ["Ga", 0.0146, 0.5279, 0.9952], ["Ga", 0.1825, 0.8635, 0.0011], ["Ga", 0.0052, 0.0138, 0.0007], ["Ga", 0.1764, 0.3459, 0.0045], ["Ga", 0.349, 0.6834, 0.996], ["Ga", 0.3534, 0.1925, 0.0027], ["Ga", 0.5264, 0.5186, 0.0011], ["Ga", 0.6752, 0.8408, 0.9991], ["Ga", 0.5057, 0.0103, 0.9997], ["Ga", 0.6856, 0.3453, 0.0033], ["Ga", 0.8539, 0.6885, 0.0024], ["Ga", 0.8361, 0.1695, 0.9976], ["N", 0.1828, 0.6866, 0.0112], ["N", 0.3509, 0.0213, 0.0156], ["N", 0.1767, 0.1804, 0.0138], ["N", 0.3475, 0.5134, 0.0109], ["N", 0.51, 0.8442, 0.0121], ["N", 0.5209, 0.3535, 0.0166], ["N", 0.6828, 0.6855, 0.0157], ["N", 0.8366, 0.0087, 0.014], ["N", 0.6758, 0.1723, 0.0143], ["N", 0.8517, 0.5173, 0.0137], ["N", 0.0162, 0.8548, 0.0165], ["N", 0.0065, 0.3472, 0.0091], ["Ga", 0.1688, 0.6695, 0.0534], ["Ga", 0.3355, 0.0018, 0.0557], ["Ga", 0.1673, 0.1662, 0.0555], ["Ga", 0.337, 0.5035, 0.0546], ["Ga", 0.5017, 0.835, 0.0541], ["Ga", 0.5026, 0.3355, 0.0563], ["Ga", 0.669, 0.6695, 0.0558], ["Ga", 0.833, 0.0004, 0.0548], ["Ga", 0.6671, 0.1661, 0.055], ["Ga", 0.8364, 0.5029, 0.0549], ["Ga", 0.0021, 0.8358, 0.0561], ["Ga", 0.9984, 0.3348, 0.054], ["N", 0.0, 0.5, 0.0684], ["N", 0.1667, 0.8333, 0.0684], ["N", 0.0, 0.0, 0.0684], ["N", 0.1667, 0.3333, 0.0684], ["N", 0.3333, 0.6667, 0.0684], ["N", 0.3333, 0.1667, 0.0684], ["N", 0.5, 0.5, 0.0684], ["N", 0.6667, 0.8333, 0.0684], ["N", 0.5, 0.0, 0.0684], ["N", 0.6667, 0.3333, 0.0684], ["N", 0.8333, 0.6667, 0.0684], ["N", 0.8333, 0.1667, 0.0684], ["Ga", 0.0, 0.5, 0.1098], ["Ga", 0.1667, 0.8333, 0.1098], ["Ga", 0.0, 0.0, 0.1098], ["Ga", 0.1667, 0.3333, 0.1098], ["Ga", 0.3333, 0.6667, 0.1098], ["Ga", 0.3333, 0.1667, 0.1098], ["Ga", 0.5, 0.5, 0.1098], ["Ga", 0.6667, 0.8333, 0.1098], ["Ga", 0.5, 0.0, 0.1098], ["Ga", 0.6667, 0.3333, 0.1098], ["Ga", 0.8333, 0.6667, 0.1098], ["Ga", 0.8333, 0.1667, 0.1098], ["N", 0.1667, 0.6667, 0.1233], ["N", 0.3333, 1.0, 0.1233], ["N", 0.1667, 0.1667, 0.1233], ["N", 0.3333, 0.5, 0.1233], ["N", 0.5, 0.8333, 0.1233], ["N", 0.5, 0.3333, 0.1233], ["N", 0.6667, 0.6667, 0.1233], ["N", 0.8333, 1.0, 0.1233], ["N", 0.6667, 0.1667, 0.1233], ["N", 0.8333, 0.5, 0.1233], ["N", 0.0, 0.8333, 0.1233], ["N", 1.0, 0.3333, 0.1233], ["Ga", 0.1667, 0.6667, 0.1647], ["Ga", 0.3333, 1.0, 0.1647], ["Ga", 0.1667, 0.1667, 0.1647], ["Ga", 0.3333, 0.5, 0.1647], ["Ga", 0.5, 0.8333, 0.1647], ["Ga", 0.5, 0.3333, 0.1647], ["Ga", 0.6667, 0.6667, 0.1647], ["Ga", 0.8333, 1.0, 0.1647], ["Ga", 0.6667, 0.1667, 0.1647], ["Ga", 0.8333, 0.5, 0.1647], ["Ga", 0.0, 0.8333, 0.1647], ["Ga", 1.0, 0.3333, 0.1647], ["N", 0.0, 0.5, 0.1782], ["N", 0.1667, 0.8333, 0.1782], ["N", 0.0, 0.0, 0.1782], ["N", 0.1667, 0.3333, 0.1782], ["N", 0.3333, 0.6667, 0.1782], ["N", 0.3333, 0.1667, 0.1782], ["N", 0.5, 0.5, 0.1782], ["N", 0.6667, 0.8333, 0.1782], ["N", 0.5, 0.0, 0.1782], ["N", 0.6667, 0.3333, 0.1782], ["N", 0.8333, 0.6667, 0.1782], ["N", 0.8333, 0.1667, 0.1782], ["Ga", 0.0, 0.5, 0.2195], ["Ga", 0.1667, 0.8333, 0.2195], ["Ga", 0.0, 0.0, 0.2195], ["Ga", 0.1667, 0.3333, 0.2195], ["Ga", 0.3333, 0.6667, 0.2195], ["Ga", 0.3333, 0.1667, 0.2195], ["Ga", 0.5, 0.5, 0.2195], ["Ga", 0.6667, 0.8333, 0.2195], ["Ga", 0.5, 0.0, 0.2195], ["Ga", 0.6667, 0.3333, 0.2195], ["Ga", 0.8333, 0.6667, 0.2195], ["Ga", 0.8333, 0.1667, 0.2195], ["N", 0.1667, 0.6667, 0.2331], ["N", 0.3333, 1.0, 0.2331], ["N", 0.1667, 0.1667, 0.2331], ["N", 0.3333, 0.5, 0.2331], ["N", 0.5, 0.8333, 0.2331], ["N", 0.5, 0.3333, 0.2331], ["N", 0.6667, 0.6667, 0.2331], ["N", 0.8333, 1.0, 0.2331], ["N", 0.6667, 0.1667, 0.2331], ["N", 0.8333, 0.5, 0.2331], ["N", 0.0, 0.8333, 0.2331], ["N", 1.0, 0.3333, 0.2331], ["H", 0.3333, 1.0, 0.2546], ["H", 0.1667, 0.1667, 0.2546], ["H", 0.3333, 0.5, 0.2546], ["H", 0.5, 0.8333, 0.2546], ["H", 0.6667, 0.6667, 0.2546], ["H", 0.6667, 0.1667, 0.2546], ["H", 0.8333, 0.5, 0.2546], ["H", 0.0, 0.8333, 0.2546], ["H", 1.0, 0.3333, 0.2546], ["Si", 0.442, 0.442, 0.9071], ["N", 0.8436, 0.4462, 0.905], ["N", 0.9732, 0.0162, 0.961], ["N", 0.6669, 0.3507, 0.7419], ["Si", 0.8845, 0.8346, 0.7397], ["Si", 0.2481, 0.8181, 0.694], ["N", 0.2671, 0.6366, 0.8251], ["N", 0.4173, 0.8205, 0.7757], ["Si", 0.6003, 0.1521, 0.8043], ["N", 0.286, 0.841, 0.9197], ["Si", 0.5762, 0.4069, 0.85], ["N", 0.6077, 0.1715, 0.9144], ["Si", 0.7383, 0.6864, 0.9488], ["N", 0.1161, 0.1385, 0.8621], ["N", 0.1557, 0.1228, 0.6828], ["N", 0.422, 0.3374, 0.8758], ["Si", 0.5962, 0.9445, 0.7683], ["N", 0.1085, 0.706, 0.6724], ["N", 0.3572, 0.1503, 0.6297], ["N", 0.0534, 0.8913, 0.9156], ["Si", 0.1928, 0.4618, 0.8341], ["Si", 0.5725, 0.3752, 0.9537], ["Si", 0.6213, 0.6088, 0.7184], ["Si", 0.6626, 0.1732, 0.949], ["Si", 0.9889, 0.9848, 0.6965], ["N", 0.6179, 0.9413, 0.6826], ["Si", 0.4733, 0.2968, 0.7455], ["N", 0.8408, 0.9591, 0.9092], ["N", 0.6148, 0.2853, 0.869], ["N", 0.1646, 0.0582, 0.8173], ["N", 0.6087, 0.5357, 0.9647], ["N", 0.3968, 0.5494, 0.7816], ["N", 0.8356, 0.9309, 0.718], ["N", 0.2282, 0.9412, 0.8665], ["N", 0.7156, 0.8162, 0.6378], ["Si", 0.8328, 0.9918, 0.6442], ["N", 0.6887, 0.9164, 0.7966], ["N", 0.2625, 0.3439, 0.913], ["Si", 0.7459, 0.5316, 0.8972], ["N", 0.6747, 0.8088, 0.9548], ["Si", 0.5953, 0.99, 0.6502], ["N", 0.0283, 0.4315, 0.8248], ["N", 0.3411, 0.7298, 0.6973], ["N", 0.2292, 0.3441, 0.8165], ["N", 0.7173, 0.9441, 0.855], ["Si", 0.7462, 0.0085, 0.8872], ["Si", 0.4664, 0.978, 0.9206], ["N", 0.2246, 0.4324, 0.8676], ["N", 0.7318, 0.556, 0.8619], ["Si", 0.7993, 0.5019, 0.7221], ["Si", 0.3926, 0.5365, 0.745], ["Si", 0.9145, 0.2838, 0.8069], ["N", 0.9115, 0.0806, 0.676], ["N", 0.4514, 0.4541, 0.6359], ["N", 0.8493, 0.6458, 0.6389], ["N", 0.7868, 0.6495, 0.7289], ["N", 0.8228, 0.2186, 0.7169], ["Si", 0.5136, 0.8203, 0.7092], ["N", 0.4468, 0.6008, 0.9109], ["Si", 0.8635, 0.6979, 0.8399], ["Si", 0.3153, 0.9888, 0.6426], ["N", 0.8948, 0.743, 0.9644], ["Si", 0.084, 0.6051, 0.8154], ["N", 0.7789, 0.116, 0.958], ["N", 0.5183, 0.6812, 0.726], ["N", 0.2334, 0.8428, 0.7293], ["Si", 0.3199, 0.1463, 0.6909], ["N", 0.5703, 0.9081, 0.9129], ["Si", 0.227, 0.6871, 0.9377], ["Si", 0.824, 0.9923, 0.9444], ["Si", 0.0784, 0.1587, 0.6547], ["N", 0.9433, 0.8461, 0.8617], ["N", 0.1568, 0.307, 0.6357], ["Si", 0.4941, 0.2355, 0.8961], ["N", 0.8619, 0.8163, 0.7743], ["N", 0.3126, 0.988, 0.6794], ["N", 0.8119, 0.4467, 0.6861], ["Si", 0.1054, 0.5638, 0.654], ["Si", 0.268, 0.8195, 0.7633], ["N", 0.4858, 0.0385, 0.9584], ["Si", 0.2898, 0.4611, 0.6453], ["Si", 0.9015, 0.8501, 0.8968], ["N", 0.4521, 0.9613, 0.6335], ["N", 0.3701, 0.7054, 0.9555], ["N", 0.3477, 0.148, 0.7269], ["N", 0.6362, 0.6053, 0.6818], ["Si", 0.0606, 0.4881, 0.7544], ["N", 0.2188, 0.4982, 0.7362], ["N", 0.3341, 0.4805, 0.6811], ["N", 0.4843, 0.451, 0.7339], ["Si", 0.7686, 0.725, 0.6589], ["Si", 0.2381, 0.2868, 0.8767], ["Si", 0.2124, 0.9261, 0.9006], ["N", 0.084, 0.4576, 0.6836], ["N", 0.1555, 0.6357, 0.778], ["Si", 0.7575, 0.2554, 0.749], ["Si", 0.9226, 0.3887, 0.7001], ["Si", 0.1214, 0.9845, 0.8515], ["N", 0.5734, 0.4028, 0.917], ["N", 0.3801, 0.2627, 0.7784], ["Si", 0.2163, 0.9862, 0.7394], ["N", 0.0561, 0.5865, 0.9551], ["N", 0.3556, 0.0878, 0.9141], ["Si", 0.26, 0.4948, 0.9009], ["Si", 0.4772, 0.4689, 0.6736], ["N", 0.956, 0.4784, 0.6347], ["N", 0.9324, 0.834, 0.6747], ["N", 0.9541, 0.4991, 0.7297], ["N", 0.9188, 0.34, 0.7721], ["Si", 0.7409, 0.2665, 0.8883], ["N", 0.744, 0.0732, 0.6319], ["Si", 0.7659, 0.8075, 0.8002], ["N", 0.1932, 0.9571, 0.966], ["N", 0.4061, 0.2453, 0.9639], ["N", 0.2525, 0.9606, 0.7739], ["Si", 0.3147, 0.0975, 0.7975], ["N", 0.1526, 0.873, 0.6297], ["N", 0.9881, 0.0359, 0.6295], ["N", 0.6331, 0.1191, 0.7707], ["N", 0.9471, 0.1489, 0.8163], ["N", 0.7467, 0.1867, 0.8218], ["N", 0.0547, 0.9423, 0.7281], ["N", 0.4517, 0.1166, 0.8169], ["N", 0.6532, 0.3566, 0.6331], ["Si", 0.0234, 0.7776, 0.6537], ["Si", 0.1078, 0.1739, 0.8249], ["N", 0.1539, 0.5545, 0.9113], ["Si", 0.3921, 0.401, 0.7998], ["N", 0.4568, 0.3038, 0.6779], ["Si", 0.5165, 0.7548, 0.9322], ["Si", 0.4844, 0.3027, 0.6419], ["Si", 0.031, 0.9011, 0.9511], ["Si", 0.7672, 0.0372, 0.7074], ["Si", 0.3484, 0.0826, 0.9514], ["Si", 0.8087, 0.4704, 0.6494], ["Si", 0.9918, 0.5044, 0.9235], ["Si", 0.3345, 0.6597, 0.7919], ["N", 0.7763, 0.683, 0.9129], ["N", 0.617, 0.9488, 0.733], ["N", 0.982, 0.6647, 0.8257], ["N", 0.6951, 0.3294, 0.9633], ["N", 0.2555, 0.5911, 0.6354], ["N", 0.527, 0.4504, 0.8214], ["Si", 0.2443, 0.5428, 0.7003], ["N", 0.8288, 0.185, 0.8889], ["Si", 0.7674, 0.0354, 0.8255]]}, "structure_after_r2scan": {"lattice_angstrom": [[9.567, 5.524, 0.0], [-9.567, 5.524, 0.0], [0.0, 0.0, 47.318]], "sites_fractional": [["Ga", 0.987, 0.486, 0.594], ["Ga", 0.1536, 0.8272, 0.5909], ["Ga", 0.9943, 0.9951, 0.5915], ["Ga", 0.1507, 0.3132, 0.5944], ["Ga", 0.3143, 0.652, 0.5958], ["Ga", 0.3256, 0.1542, 0.59], ["Ga", 0.4883, 0.4893, 0.5935], ["Ga", 0.6647, 0.8192, 0.596], ["Ga", 0.4879, 0.9861, 0.5923], ["Ga", 0.6587, 0.3274, 0.5923], ["Ga", 0.8281, 0.6555, 0.5943], ["Ga", 0.8125, 0.1471, 0.5937], ["N", 0.1542, 0.6572, 0.5799], ["N", 0.3252, 0.9871, 0.5771], ["N", 0.162, 0.1586, 0.5778], ["N", 0.3207, 0.4884, 0.5806], ["N", 0.4925, 0.8167, 0.582], ["N", 0.4923, 0.3275, 0.5786], ["N", 0.6593, 0.6528, 0.5811], ["N", 0.8208, 0.9871, 0.5785], ["N", 0.6535, 0.158, 0.5794], ["N", 0.8263, 0.4922, 0.5789], ["N", 0.9849, 0.8234, 0.5786], ["N", 0.9856, 0.3174, 0.5809], ["Ga", 0.1656, 0.6654, 0.5386], ["Ga", 0.333, 0.9986, 0.537], ["Ga", 0.1662, 0.1665, 0.5375], ["Ga", 0.3316, 0.4986, 0.5391], ["Ga", 0.4995, 0.8301, 0.5395], ["Ga", 0.4996, 0.3335, 0.5378], ["Ga", 0.6663, 0.6654, 0.539], ["Ga", 0.8313, 0.9983, 0.5382], ["Ga", 0.6653, 0.1659, 0.5382], ["Ga", 0.833, 0.4998, 0.5381], ["Ga", 0.9976, 0.8321, 0.5378], ["Ga", 0.9981, 0.331, 0.5391], ["N", 0.0, 0.5, 0.5245], ["N", 0.1667, 0.8333, 0.5245], ["N", 0.0, 0.0, 0.5245], ["N", 0.1667, 0.3333, 0.5245], ["N", 0.3333, 0.6667, 0.5245], ["N", 0.3333, 0.1667, 0.5245], ["N", 0.5, 0.5, 0.5245], ["N", 0.6667, 0.8333, 0.5245], ["N", 0.5, 0.0, 0.5245], ["N", 0.6667, 0.3333, 0.5245], ["N", 0.8333, 0.6667, 0.5245], ["N", 0.8333, 0.1667, 0.5245], ["Ga", 0.0, 0.5, 0.4832], ["Ga", 0.1667, 0.8333, 0.4832], ["Ga", 0.0, 0.0, 0.4832], ["Ga", 0.1667, 0.3333, 0.4832], ["Ga", 0.3333, 0.6667, 0.4832], ["Ga", 0.3333, 0.1667, 0.4832], ["Ga", 0.5, 0.5, 0.4832], ["Ga", 0.6667, 0.8333, 0.4832], ["Ga", 0.5, 0.0, 0.4832], ["Ga", 0.6667, 0.3333, 0.4832], ["Ga", 0.8333, 0.6667, 0.4832], ["Ga", 0.8333, 0.1667, 0.4832], ["N", 0.1667, 0.6667, 0.4697], ["N", 0.3333, 1.0, 0.4697], ["N", 0.1667, 0.1667, 0.4697], ["N", 0.3333, 0.5, 0.4697], ["N", 0.5, 0.8333, 0.4697], ["N", 0.5, 0.3333, 0.4697], ["N", 0.6667, 0.6667, 0.4697], ["N", 0.8333, 1.0, 0.4697], ["N", 0.6667, 0.1667, 0.4697], ["N", 0.8333, 0.5, 0.4697], ["N", 0.0, 0.8333, 0.4697], ["N", 1.0, 0.3333, 0.4697], ["Ga", 0.1667, 0.6667, 0.4283], ["Ga", 0.3333, 1.0, 0.4283], ["Ga", 0.1667, 0.1667, 0.4283], ["Ga", 0.3333, 0.5, 0.4283], ["Ga", 0.5, 0.8333, 0.4283], ["Ga", 0.5, 0.3333, 0.4283], ["Ga", 0.6667, 0.6667, 0.4283], ["Ga", 0.8333, 1.0, 0.4283], ["Ga", 0.6667, 0.1667, 0.4283], ["Ga", 0.8333, 0.5, 0.4283], ["Ga", 0.0, 0.8333, 0.4283], ["Ga", 1.0, 0.3333, 0.4283], ["N", 0.0, 0.5, 0.4148], ["N", 0.1667, 0.8333, 0.4148], ["N", 0.0, 0.0, 0.4148], ["N", 0.1667, 0.3333, 0.4148], ["N", 0.3333, 0.6667, 0.4148], ["N", 0.3333, 0.1667, 0.4148], ["N", 0.5, 0.5, 0.4148], ["N", 0.6667, 0.8333, 0.4148], ["N", 0.5, 0.0, 0.4148], ["N", 0.6667, 0.3333, 0.4148], ["N", 0.8333, 0.6667, 0.4148], ["N", 0.8333, 0.1667, 0.4148], ["Ga", 0.0, 0.5, 0.3734], ["Ga", 0.1667, 0.8333, 0.3734], ["Ga", 0.0, 0.0, 0.3734], ["Ga", 0.1667, 0.3333, 0.3734], ["Ga", 0.3333, 0.6667, 0.3734], ["Ga", 0.3333, 0.1667, 0.3734], ["Ga", 0.5, 0.5, 0.3734], ["Ga", 0.6667, 0.8333, 0.3734], ["Ga", 0.5, 0.0, 0.3734], ["Ga", 0.6667, 0.3333, 0.3734], ["Ga", 0.8333, 0.6667, 0.3734], ["Ga", 0.8333, 0.1667, 0.3734], ["N", 0.1667, 0.6667, 0.3599], ["N", 0.3333, 1.0, 0.3599], ["N", 0.1667, 0.1667, 0.3599], ["N", 0.3333, 0.5, 0.3599], ["N", 0.5, 0.8333, 0.3599], ["N", 0.5, 0.3333, 0.3599], ["N", 0.6667, 0.6667, 0.3599], ["N", 0.8333, 1.0, 0.3599], ["N", 0.6667, 0.1667, 0.3599], ["N", 0.8333, 0.5, 0.3599], ["N", 0.0, 0.8333, 0.3599], ["N", 1.0, 0.3333, 0.3599], ["H", 0.3333, 1.0, 0.3383], ["H", 0.1667, 0.1667, 0.3383], ["H", 0.3333, 0.5, 0.3383], ["H", 0.5, 0.8333, 0.3383], ["H", 0.6667, 0.6667, 0.3383], ["H", 0.6667, 0.1667, 0.3383], ["H", 0.8333, 0.5, 0.3383], ["H", 0.0, 0.8333, 0.3383], ["H", 1.0, 0.3333, 0.3383], ["Ga", 0.0129, 0.5243, 0.9951], ["Ga", 0.1795, 0.8592, 0.0009], ["Ga", 0.0028, 0.0108, 0.9996], ["Ga", 0.1742, 0.3435, 0.0048], ["Ga", 0.3465, 0.6799, 0.9956], ["Ga", 0.3505, 0.1885, 0.0021], ["Ga", 0.5231, 0.5144, 0.0006], ["Ga", 0.6728, 0.8365, 0.9984], ["Ga", 0.5025, 0.0057, 0.9995], ["Ga", 0.6836, 0.3413, 0.0028], ["Ga", 0.8516, 0.6848, 0.002], ["Ga", 0.833, 0.1646, 0.9969], ["N", 0.1811, 0.6838, 0.0111], ["N", 0.3482, 0.0179, 0.0153], ["N", 0.1742, 0.1769, 0.0134], ["N", 0.3459, 0.5111, 0.0111], ["N", 0.5084, 0.8408, 0.0119], ["N", 0.5181, 0.3493, 0.016], ["N", 0.6804, 0.6815, 0.0151], ["N", 0.8349, 0.0052, 0.0135], ["N", 0.6735, 0.1683, 0.014], ["N", 0.849, 0.5136, 0.0135], ["N", 0.0134, 0.8519, 0.016], ["N", 0.0037, 0.3438, 0.0093], ["Ga", 0.1687, 0.6691, 0.0534], ["Ga", 0.3353, 0.0016, 0.0555], ["Ga", 0.1668, 0.1657, 0.0553], ["Ga", 0.3369, 0.5035, 0.0546], ["Ga", 0.5015, 0.8345, 0.0539], ["Ga", 0.5024, 0.3353, 0.056], ["Ga", 0.6688, 0.6692, 0.0554], ["Ga", 0.8327, 0.9999, 0.0545], ["Ga", 0.6668, 0.1656, 0.0549], ["Ga", 0.8361, 0.5024, 0.0547], ["Ga", 0.0017, 0.8356, 0.0558], ["Ga", 0.9977, 0.3344, 0.054], ["N", 0.0, 0.5, 0.0684], ["N", 0.1667, 0.8333, 0.0684], ["N", 0.0, 0.0, 0.0684], ["N", 0.1667, 0.3333, 0.0684], ["N", 0.3333, 0.6667, 0.0684], ["N", 0.3333, 0.1667, 0.0684], ["N", 0.5, 0.5, 0.0684], ["N", 0.6667, 0.8333, 0.0684], ["N", 0.5, 0.0, 0.0684], ["N", 0.6667, 0.3333, 0.0684], ["N", 0.8333, 0.6667, 0.0684], ["N", 0.8333, 0.1667, 0.0684], ["Ga", 0.0, 0.5, 0.1098], ["Ga", 0.1667, 0.8333, 0.1098], ["Ga", 0.0, 0.0, 0.1098], ["Ga", 0.1667, 0.3333, 0.1098], ["Ga", 0.3333, 0.6667, 0.1098], ["Ga", 0.3333, 0.1667, 0.1098], ["Ga", 0.5, 0.5, 0.1098], ["Ga", 0.6667, 0.8333, 0.1098], ["Ga", 0.5, 0.0, 0.1098], ["Ga", 0.6667, 0.3333, 0.1098], ["Ga", 0.8333, 0.6667, 0.1098], ["Ga", 0.8333, 0.1667, 0.1098], ["N", 0.1667, 0.6667, 0.1233], ["N", 0.3333, 1.0, 0.1233], ["N", 0.1667, 0.1667, 0.1233], ["N", 0.3333, 0.5, 0.1233], ["N", 0.5, 0.8333, 0.1233], ["N", 0.5, 0.3333, 0.1233], ["N", 0.6667, 0.6667, 0.1233], ["N", 0.8333, 1.0, 0.1233], ["N", 0.6667, 0.1667, 0.1233], ["N", 0.8333, 0.5, 0.1233], ["N", 0.0, 0.8333, 0.1233], ["N", 1.0, 0.3333, 0.1233], ["Ga", 0.1667, 0.6667, 0.1647], ["Ga", 0.3333, 1.0, 0.1647], ["Ga", 0.1667, 0.1667, 0.1647], ["Ga", 0.3333, 0.5, 0.1647], ["Ga", 0.5, 0.8333, 0.1647], ["Ga", 0.5, 0.3333, 0.1647], ["Ga", 0.6667, 0.6667, 0.1647], ["Ga", 0.8333, 1.0, 0.1647], ["Ga", 0.6667, 0.1667, 0.1647], ["Ga", 0.8333, 0.5, 0.1647], ["Ga", 0.0, 0.8333, 0.1647], ["Ga", 1.0, 0.3333, 0.1647], ["N", 0.0, 0.5, 0.1782], ["N", 0.1667, 0.8333, 0.1782], ["N", 0.0, 0.0, 0.1782], ["N", 0.1667, 0.3333, 0.1782], ["N", 0.3333, 0.6667, 0.1782], ["N", 0.3333, 0.1667, 0.1782], ["N", 0.5, 0.5, 0.1782], ["N", 0.6667, 0.8333, 0.1782], ["N", 0.5, 0.0, 0.1782], ["N", 0.6667, 0.3333, 0.1782], ["N", 0.8333, 0.6667, 0.1782], ["N", 0.8333, 0.1667, 0.1782], ["Ga", 0.0, 0.5, 0.2195], ["Ga", 0.1667, 0.8333, 0.2195], ["Ga", 0.0, 0.0, 0.2195], ["Ga", 0.1667, 0.3333, 0.2195], ["Ga", 0.3333, 0.6667, 0.2195], ["Ga", 0.3333, 0.1667, 0.2195], ["Ga", 0.5, 0.5, 0.2195], ["Ga", 0.6667, 0.8333, 0.2195], ["Ga", 0.5, 0.0, 0.2195], ["Ga", 0.6667, 0.3333, 0.2195], ["Ga", 0.8333, 0.6667, 0.2195], ["Ga", 0.8333, 0.1667, 0.2195], ["N", 0.1667, 0.6667, 0.2331], ["N", 0.3333, 1.0, 0.2331], ["N", 0.1667, 0.1667, 0.2331], ["N", 0.3333, 0.5, 0.2331], ["N", 0.5, 0.8333, 0.2331], ["N", 0.5, 0.3333, 0.2331], ["N", 0.6667, 0.6667, 0.2331], ["N", 0.8333, 1.0, 0.2331], ["N", 0.6667, 0.1667, 0.2331], ["N", 0.8333, 0.5, 0.2331], ["N", 0.0, 0.8333, 0.2331], ["N", 1.0, 0.3333, 0.2331], ["H", 0.3333, 1.0, 0.2546], ["H", 0.1667, 0.1667, 0.2546], ["H", 0.3333, 0.5, 0.2546], ["H", 0.5, 0.8333, 0.2546], ["H", 0.6667, 0.6667, 0.2546], ["H", 0.6667, 0.1667, 0.2546], ["H", 0.8333, 0.5, 0.2546], ["H", 0.0, 0.8333, 0.2546], ["H", 1.0, 0.3333, 0.2546], ["Si", 0.4375, 0.4311, 0.9065], ["N", 0.839, 0.4309, 0.9048], ["N", 0.9683, 0.0057, 0.9597], ["N", 0.6657, 0.3496, 0.7401], ["Si", 0.8802, 0.8303, 0.739], ["Si", 0.2455, 0.814, 0.6933], ["N", 0.2683, 0.6297, 0.8241], ["N", 0.41, 0.8157, 0.7736], ["Si", 0.5966, 0.1518, 0.8034], ["N", 0.2802, 0.8286, 0.9188], ["Si", 0.572, 0.3927, 0.8495], ["N", 0.6026, 0.16, 0.914], ["Si", 0.7318, 0.6773, 0.9483], ["N", 0.1115, 0.1285, 0.8611], ["N", 0.1528, 0.1187, 0.6822], ["N", 0.4196, 0.3285, 0.8748], ["Si", 0.5808, 0.95, 0.7657], ["N", 0.1086, 0.704, 0.6712], ["N", 0.3574, 0.1477, 0.6289], ["N", 0.0468, 0.8781, 0.9147], ["Si", 0.1945, 0.4538, 0.8331], ["Si", 0.5648, 0.3653, 0.9534], ["Si", 0.6199, 0.6057, 0.7181], ["Si", 0.6569, 0.1645, 0.9486], ["Si", 0.9873, 0.9819, 0.6961], ["N", 0.6159, 0.9371, 0.6815], ["Si", 0.4726, 0.2926, 0.7448], ["N", 0.8328, 0.9462, 0.9078], ["N", 0.6078, 0.2696, 0.8682], ["N", 0.1587, 0.0486, 0.8161], ["N", 0.5989, 0.5265, 0.9635], ["N", 0.3998, 0.5475, 0.7811], ["N", 0.8309, 0.9267, 0.7175], ["N", 0.2216, 0.9288, 0.8656], ["N", 0.7145, 0.8122, 0.637], ["Si", 0.8295, 0.9879, 0.6438], ["N", 0.6741, 0.9315, 0.7947], ["N", 0.2587, 0.3333, 0.9117], ["Si", 0.7399, 0.5155, 0.8987], ["N", 0.6706, 0.8018, 0.9539], ["Si", 0.5926, 0.9878, 0.6495], ["N", 0.0308, 0.4232, 0.823], ["N", 0.3393, 0.7262, 0.6963], ["N", 0.2299, 0.336, 0.8156], ["N", 0.7109, 0.9296, 0.8523], ["Si", 0.7358, 0.9915, 0.8854], ["Si", 0.4604, 0.9651, 0.9202], ["N", 0.2217, 0.4232, 0.8668], ["N", 0.7341, 0.5378, 0.8627], ["Si", 0.7996, 0.5003, 0.7213], ["Si", 0.3919, 0.5324, 0.7445], ["Si", 0.9134, 0.279, 0.8052], ["N", 0.9077, 0.0751, 0.6757], ["N", 0.4506, 0.4508, 0.6353], ["N", 0.8485, 0.6442, 0.6381], ["N", 0.7857, 0.6476, 0.7293], ["N", 0.8209, 0.2159, 0.7156], ["Si", 0.5109, 0.8166, 0.7082], ["N", 0.4423, 0.5901, 0.9101], ["Si", 0.8847, 0.6693, 0.8468], ["Si", 0.3134, 0.9862, 0.6422], ["N", 0.8888, 0.7318, 0.9636], ["Si", 0.0922, 0.596, 0.8144], ["N", 0.7764, 0.1098, 0.9569], ["N", 0.5167, 0.678, 0.7252], ["N", 0.2278, 0.8372, 0.7284], ["Si", 0.3172, 0.1422, 0.6904], ["N", 0.5633, 0.8956, 0.9111], ["Si", 0.2223, 0.6757, 0.9374], ["Si", 0.8195, 0.9839, 0.9432], ["Si", 0.0759, 0.1562, 0.6543], ["N", 0.9355, 0.8292, 0.861], ["N", 0.1574, 0.304, 0.6351], ["Si", 0.4893, 0.2231, 0.8955], ["N", 0.8541, 0.8295, 0.7745], ["N", 0.3102, 0.9843, 0.6788], ["N", 0.814, 0.4478, 0.6853], ["Si", 0.1043, 0.5607, 0.6533], ["Si", 0.2588, 0.8117, 0.7624], ["N", 0.481, 0.0282, 0.9578], ["Si", 0.2893, 0.4586, 0.6449], ["Si", 0.8943, 0.8372, 0.8965], ["N", 0.4491, 0.9574, 0.6326], ["N", 0.3673, 0.6968, 0.9549], ["N", 0.345, 0.1436, 0.7263], ["N", 0.6361, 0.6017, 0.6815], ["Si", 0.0594, 0.4815, 0.7534], ["N", 0.2175, 0.4935, 0.7356], ["N", 0.334, 0.4789, 0.6804], ["N", 0.4825, 0.4471, 0.7331], ["Si", 0.7673, 0.722, 0.6585], ["Si", 0.2339, 0.2765, 0.8758], ["Si", 0.2068, 0.9142, 0.8997], ["N", 0.083, 0.4548, 0.6828], ["N", 0.1527, 0.6289, 0.7771], ["Si", 0.7558, 0.2554, 0.7475], ["Si", 0.9219, 0.3864, 0.6993], ["Si", 0.1183, 0.976, 0.8505], ["N", 0.5689, 0.391, 0.9164], ["N", 0.3783, 0.2583, 0.7776], ["Si", 0.2133, 0.9819, 0.7388], ["N", 0.0522, 0.5743, 0.955], ["N", 0.3501, 0.0764, 0.9134], ["Si", 0.2567, 0.4849, 0.9001], ["Si", 0.4757, 0.4648, 0.6735], ["N", 0.955, 0.4764, 0.6338], ["N", 0.9309, 0.8316, 0.6741], ["N", 0.9538, 0.4966, 0.7289], ["N", 0.9155, 0.3338, 0.7706], ["Si", 0.7334, 0.2516, 0.8878], ["N", 0.7412, 0.07, 0.6312], ["Si", 0.733, 0.8193, 0.7939], ["N", 0.188, 0.9449, 0.965], ["N", 0.3991, 0.2344, 0.9629], ["N", 0.2494, 0.9553, 0.773], ["Si", 0.311, 0.0921, 0.7966], ["N", 0.15, 0.8722, 0.6291], ["N", 0.9851, 0.0358, 0.6288], ["N", 0.6235, 0.1235, 0.7691], ["N", 0.9434, 0.1421, 0.8149], ["N", 0.7454, 0.1874, 0.8202], ["N", 0.0507, 0.9381, 0.728], ["N", 0.4477, 0.1121, 0.8163], ["N", 0.6527, 0.3552, 0.6325], ["Si", 0.0222, 0.7753, 0.6532], ["Si", 0.1043, 0.1657, 0.824], ["N", 0.1495, 0.5422, 0.911], ["Si", 0.3949, 0.396, 0.7994], ["N", 0.4538, 0.2992, 0.6773], ["Si", 0.5118, 0.7446, 0.9314], ["Si", 0.4835, 0.2998, 0.6415], ["Si", 0.0258, 0.8896, 0.9503], ["Si", 0.7652, 0.0351, 0.7062], ["Si", 0.3427, 0.0712, 0.9507], ["Si", 0.8084, 0.4692, 0.6487], ["Si", 0.9871, 0.4891, 0.9236], ["Si", 0.3359, 0.6572, 0.7908], ["N", 0.7682, 0.6701, 0.9124], ["N", 0.612, 0.948, 0.7315], ["N", 0.9915, 0.657, 0.8255], ["N", 0.6878, 0.3206, 0.9627], ["N", 0.2537, 0.5869, 0.6344], ["N", 0.5342, 0.4465, 0.8205], ["Si", 0.2433, 0.5395, 0.6997], ["N", 0.8176, 0.1673, 0.8853], ["Si", 0.7658, 0.0398, 0.8254]]}, "definitions": "The barrier for holes is the channel's valence edge less the insulator's, and that for electrons is the insulator's conduction edge less the channel's. By our own rule, the glass's valence edge passes over one filled level for every 20 anions, which in oxides usually puts it 0.2 to 0.7 eV under the highest, and with nitrogen can put it further. Its conduction edge passes over up to as many empty levels that are spread over fewer than ten atoms.", "run_times": ["r²SCAN and HSE06 on the channel's crystal (4 atoms): 11 s on 16 vCPUs (Intel Xeon).", "melt, quench and vibrations of the glass with PET-MAD, 6 runs (133 atoms): 1,193 to 2,616 s each on 4 vCPUs (AMD EPYC, Intel Xeon).", "r²SCAN relaxation of the glass in the DFT code, 4 runs (133 atoms): 79 to 290 s each on 16 vCPUs (AMD EPYC, Intel Xeon).", "levels of the glass in the DFT code, once with HSE06 and twice with dielectric-dependent PBE0, 4 runs (133 atoms): 159 to 554 s each on 16 vCPUs (AMD EPYC).", "r²SCAN relaxation of the glass in the DFT code, with no result, 2 runs: 426 to 489 s each on 16 vCPUs (AMD EPYC, Intel Xeon).", "melt and quench of the insulator on the channel with PET-MAD, 10 runs (314 atoms): 800 to 1,929 s each on 16 vCPUs (AMD EPYC, Intel Xeon).", "r²SCAN relaxation of the stack in the DFT code, 10 runs (404 atoms): 319 to 2,938 s each on 16 vCPUs (AMD EPYC, Intel Xeon)."]}